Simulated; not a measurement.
{"formula": "InGa7As8", "space_group": "F-43m", "property": "Seebeck coefficient against doping and temperature", "of": {"carriers": "holes"}, "method": {"name": "Boltzmann equation at a constant relaxation time, on HSE06's bands with spin–orbit coupling, as our own script fitted them to its levels and r²SCAN's", "program": "The DFT code and BoltzTraP2 26.3.1", "known_error": "In our tests on 16 doped crystals with gaps under 1 eV in r²SCAN, it missed 66 measured coefficients by 20 μV/K in the median, and nine in ten by under 70."}, "notes": ["BoltzTraP2 interpolated the bands from 59 k-points that symmetry leaves distinct, and misses further points near the edges by about 1 meV.", "Each mass is that of one parabolic band with as many holes and the same conductivity or Seebeck coefficient.", "While one sign of carrier conducts, the coefficient depends on how the relaxation time changes with energy, and not on its length. The second set of values has scattering in proportion to the density of states, which in doped crystals missed measurements by more, nearly always falling short, and sometimes had the wrong sign.", "Doping only moves the Fermi level in the static crystal's bands, which is crude at 10²¹ per cm³. Phonon drag and polarons are left out, and whether the crystal can be so doped or so heated isn't calculated."], "caution": "Some of these results are doubtful; see the notes after them.", "values": {"net_doping_per_cm3": [1e+18, 1e+19, 1e+20, 1e+21], "seebeck_coefficient_microvolt_per_K": {"300 K": [439, 247, 98, 38], "600 K": [548, 352, 178, 72], "900 K": [615, 423, 238, 99]}, "seebeck_coefficient_with_scattering_by_density_of_states_microvolt_per_K": {"300 K": [377, 189, 52, 17], "600 K": [474, 280, 110, 35], "900 K": [383, 339, 159, 51]}, "conductivity_over_relaxation_time_1e18_per_ohm_m_s": {"300 K": [0.067, 0.66, 6.0, 54], "600 K": [0.061, 0.61, 5.8, 54], "900 K": [0.058, 0.58, 5.7, 53]}, "undoped_seebeck_coefficient_microvolt_per_K": {"600 K": -600, "900 K": -380}, "undoped_seebeck_coefficient_with_scattering_by_density_of_states_microvolt_per_K": {"600 K": -818, "900 K": -536}, "undoped_conductivity_over_relaxation_time_1e18_per_ohm_m_s": {"600 K": 0.0002, "900 K": 0.0092}, "undoped_carriers_of_each_sign_per_cm3": {"600 K": 460000000000000.0, "900 K": 2.4e+16}, "fermi_level_below_the_valence_band_top_eV": {"300 K": [-0.07, 0.0, 0.11, 0.38], "600 K": [-0.19, -0.07, 0.08, 0.37], "900 K": [-0.35, -0.17, 0.03, 0.36]}, "conductivity_mass_in_electron_masses": {"300 K": [0.42, 0.43, 0.47, 0.53], "600 K": [0.46, 0.46, 0.48, 0.53], "900 K": [0.48, 0.49, 0.5, 0.53]}, "seebeck_mass_in_electron_masses": {"300 K": [0.65, 0.66, 0.75, 1.3], "600 K": [0.76, 0.77, 0.85, 1.2], "900 K": [0.89, 0.89, 0.95, 1.2]}, "highest_power_factor_over_relaxation_time_1e10_W_per_m_K2_s": {"300 K": 7.9, "600 K": 28, "900 K": 52}, "doping_at_that_power_factor_per_cm3": {"300 K": 1e+21, "600 K": 1e+21, "900 K": 9e+20}, "seebeck_coefficient_at_that_power_factor_microvolt_per_K": {"300 K": 38, "600 K": 72, "900 K": 107}, "with_a_coefficient_of_at_least_100_microvolt_per_K": {"highest_power_factor_over_relaxation_time_1e10_W_per_m_K2_s": {"300 K": 5.7, "600 K": 25}, "doping_at_that_power_factor_per_cm3": {"300 K": 9e+19, "600 K": 4e+20}, "seebeck_coefficient_at_that_power_factor_microvolt_per_K": {"300 K": 101, "600 K": 101}}, "gap_of_these_bands_eV": 1.0}, "structure": {"cell": {"a": 11.448}, "sites": [["In", "4a", 0, 0, 0], ["Ga", "4b", 0.5, 0.5, 0.5], ["Ga", "24g", 0.0001, 0.25, 0.25], ["As", "16e", 0.1298, 0.1298, 0.1298], ["As", "16e", 0.625, 0.625, 0.625]], "relaxed_in": "r²SCAN", "starting_structure": "an ordered model of a disordered alloy, made by putting other elements into a structure from the Materials Project or the Crystallography Open Database and relaxing it with the learned potential PET-OMat"}, "ground_state": {"method": "r²SCAN", "program": "dft", "energy_above_hull_meV_per_atom": 14, "magnetic_order": "none"}, "notes_on_the_results": {"notes": ["The bands are r²SCAN's, corrected by a fit to HSE06's own levels at 33 k-points. Near the edges the fit misses a point that is left out of it by about 6 meV, on average.", "The bands have a gap of 1.00 eV, against a gap of 0.57 eV in r²SCAN with spin–orbit coupling. HSE06 was made self-consistent on a thin k-mesh, which can widen a narrow gap by about 0.05 eV.", "Within 0.3 eV of their top, the valence bands have maxima at Γ (one valley, shared by 2 bands).", "The undoped values hang on the gap, and the coefficient above all on the assumption that electrons and holes have the same relaxation time. At 600 and 900 K they hold only for a perfect crystal, since a real one's defects can outnumber so few carriers. At 600 K the coefficient can be tens of μV/K off, since the sums count no state over 18 kT from the Fermi level. At 300 K the gap is too wide for the sums to give them.", "The highest power factor is sought among the dopings of 10¹⁷ to 10²¹ per cm³ that give the coefficient the carriers' own sign, and leave the Fermi level within 0.5 eV of the gap. At 300 and 600 K it is still rising at one of those limits. At 300 and 600 K its coefficient is under 100 μV/K in size, so the carriers' own conduction of heat would leave a poor thermoelectric.", "The remaining notes are on the crystal's structure and ground state.", "At its size, the gap in r²SCAN is typically 20 to 40% too narrow, by our tests, and can be under half the real one."]}, "run_times": {"this_property": ["r²SCAN+SOC single point with band energies, 5 runs (16 atoms, 4×4×4 k-mesh): from 18 s (bands at 3 k-points) to 58 s (bands at 40 k-points) on 16 vCPUs (AMD EPYC), summing to 2.9 min.", "Gaussian-process model of a hybrid's correction to the bands, 3 runs: 1 to 2 s each on 4 vCPUs (AMD EPYC), summing to 5 s.", "HSE06+SOC single point with band energies, 3 runs (16 atoms, 2×2×2 k-mesh, light settings): from 2.6 min (bands at 9 k-points) to 3.8 min (bands at 12 k-points) on 32 vCPUs (AMD EPYC), summing to 9.3 min.", "BoltzTraP2, band interpolation and Boltzmann transport (16 atoms, 26 bands, 59 irreducible k-points): 6 s on 4 vCPUs (AMD EPYC).", "BoltzTraP2, band interpolation and search for valleys (16 atoms, 26 bands, 59 irreducible k-points): 5 s on 4 vCPUs (AMD EPYC).", "Together these used 5.8 vCPU-hours."]}}